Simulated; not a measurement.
{"formula": "BaPr2MnS5", "space_group": "I4/mcm", "property": "surface energy and band edges", "of": {"face": "(0 0 1)", "terminations": ["half a plane of S, with BaMn at 1.60 Å beneath it as cut", "half a plane of S, with Pr2S at 1.85 Å beneath it as cut"]}, "method": {"name": "r²SCAN on a slab, with HSE06 for the band edges that are marked so", "program": "our DFT code", "known_error": "Magnets with a gap are untested, and on ten faces of other crystals ionisation energies were on average 0.8 eV too low in r²SCAN and 0.4 eV off in HSE06, and up to 1.7 and 1.1 too low."}, "notes": ["The slab was started in the crystal's magnetic order, and no other was tried at the face.", "The moments are sizes, for each element's outermost atoms, however deep those lie. Each is within a sphere whose radius is about 0.4 of its atom's shortest bond, so a change in that bond at the face changes the value by that alone.", "The cut leaves half of one plane on each side, and a face that ends in a whole plane can have very different values.", "The cut breaks 9.5 Ba–S (3.42 to 3.45 Å), 9.5 Pr–S (2.81 to 3.10 Å) and 3.2 Mn–S (2.33 Å) bonds per nm², for the two new faces together.", "The slab's two sides differ, so its energy and stress are their means, and any pair of numbers is in the order of the terminations.", "The slab's atoms weren't shaken in DFT, so any distortion that orders the orbitals at the face may have been missed. In our tests with a U on six faces whose ions have a choice of orbitals, shaking lowered two surface energies, by 12 and 23%.", "The band edges leave out the 4f levels of Pr, which may really lie in the gap and set the ionisation energy or the affinity.", "The slab is bare and stoichiometric. A learned potential (PET-OMat) chose its cut and starting positions, from which r²SCAN relaxed it, with its middle held. A reconstruction may have been missed.", "The remaining notes are on the crystal's structure and ground state.", "Pr is calculated as trivalent, with its 4f electrons held in the core, so their moment and levels are left out. Its PAW file is pslibrary's, regenerated with an added f projector that was set by agreement with VASP.", "r²SCAN can choose the wrong magnetic order, or give one to a crystal that really has none."], "caution": "Some of these results are doubtful; see the notes after them.", "values": {"mean_surface_energy_J_per_m2": 0.79, "ionisation_energy_eV": [6.03, 6.07], "electron_affinity_eV": [4.62, 4.67], "ionisation_energy_hse06_eV": [6.65, 6.6], "electron_affinity_hse06_eV": [4.54, 4.5], "mean_tensile_surface_stress_averaged_over_directions_N_per_m": -0.1, "outer_atoms_move_out_from_slab_middle_A": [{"S": -0.25}, {"S": -0.2}], "moment_within_spheres_of_topmost_atoms_μB": [{"Mn": 3.9}, {"Mn": 4.02}], "their_moment_within_spheres_in_the_crystal_μB": [{"Mn": 3.99}, {"Mn": 3.99}]}, "structure": {"cell": {"a": 7.963, "c": 13.801}, "sites": [["Ba", "4a", 0, 0, 0.25], ["Pr", "8h", 0.1618, 0.6618, 0], ["Mn", "4b", 0, 0.5, 0.25], ["S", "4c", 0, 0, 0], ["S", "16l", 0.1508, 0.6508, 0.3659]], "relaxed_in": "r²SCAN", "starting_structure": "a measured one from the Crystallography Open Database", "slab": {"atoms": 54, "thickness_A": 20.7, "surface_cell": {"a": 7.96, "b": 7.96, "gamma": 90.0}}}, "ground_state": {"method": "r²SCAN", "program": "our DFT code", "energy_above_hull_meV_per_atom": 0, "magnetic_order_without_4f_moments": "antiferromagnetic"}, "notes_on_the_results": {"notes": ["Relaxing moves S atoms by up to 1.1 Å, so the values are of a face that has rearranged, and may no longer end as it was cut.", "Another cut of this face gives 0.86 J/m².", "The remaining notes are on the crystal's structure and ground state.", "Without a U, the gap in r²SCAN of a compound with moments on an open d shell can be several times too narrow."]}, "run_times": {"this_property": ["The learned potential PET-OMat, first guess at the structure, which DFT may not use (18 atoms): 10 s on 4 vCPUs (AMD EPYC).", "The learned potential PET-OMat, screening and relaxations of candidate slabs, 4 runs (at most 96 atoms): from 89 s (1 face) to 5.4 min (12 faces) on 16 vCPUs (AMD EPYC), summing to 10 min.", "Our DFT code, r²SCAN relaxation in a fixed cell, 10 runs (spin-polarised, cell with vacuum): from 51 s (36 atoms, 6 k-points, 5 steps) to 3.7 min (108 atoms, 4 k-points, 6 steps) on 16 vCPUs (AMD EPYC), summing to 19 min.", "Our DFT code, r²SCAN single point, 18 runs (spin-polarised): from 20 s (36 atoms, 4 k-points, cell with vacuum) to 3.5 min (108 atoms, 6 k-points, cell with vacuum) on 16 vCPUs (AMD EPYC), summing to 18 min.", "Our DFT code, r²SCAN single point, 3 runs (18 atoms, spin-polarised): from 43 s (30 k-points) to 60 s (36 k-points) on 4 vCPUs (AMD EPYC), summing to 2.5 min.", "Our DFT code, r²SCAN single point with band energies, 5 runs (spin-polarised, cell with vacuum): from 2.6 min (54 atoms, 9 k-points, bands at 20 k-points) to 9.4 min (108 atoms, 6 k-points, bands at 17 k-points) on 16 vCPUs (AMD EPYC), summing to 22 min.", "Our DFT code, r²SCAN single point with band energies (18 atoms, 16 k-points, bands at 1 k-point, spin-polarised): 19 s on 4 vCPUs (AMD EPYC).", "Our DFT code, HSE06 single point with band energies (18 atoms, 16 k-points, bands at 2 k-points, spin-polarised): 3.4 min on 16 vCPUs (AMD EPYC).", "Our DFT code, HSE06 single point, 2 runs (72 atoms, 2 k-points, spin-polarised, cell with vacuum): 43 to 47 min each on 32 vCPUs.", "Our DFT code, HSE06 single point, 3 runs (36 atoms, 4 k-points, spin-polarised, cell with vacuum): 27 to 30 min each on 16 vCPUs (AMD EPYC), summing to 85 min.", "Together these used 91 vCPU-hours.", "These runs were for 5 cuts of its faces together."]}}